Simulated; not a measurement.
{"formula": "Ag3Bi3SnSe8", "space_group": "R-3m", "property": "Bader charges", "method": {"name": "r²SCAN+rVV10, with Bader's analysis of the density", "program": "our DFT code", "known_error": "In our tests on over 100 crystals, our DFT code's and VASP's mean charges of an element differed by 0.01 e in the median, and by about 0.3 e at most, in perchlorates, where our DFT code's match a calculation with all the electrons."}, "notes": ["A Bader charge is not an oxidation state: in a salt it's usually smaller, and in an alloy it also counts how the atoms share the space.", "Our own script averages the atoms' charges, and gives any maximum of the density on a bond between two like atoms of a non-metal or metalloid to those atoms.", "Electrons between the atoms, as in an electride, count as an atom's unless the density has a maximum there.", "The values leave out spin–orbit coupling.", "The remaining notes are on the crystal's structure and ground state.", "r²SCAN+rVV10 puts Cu's and Ag's filled d levels too high, so such a compound's gap is typically 0.6 to 1.1 eV too narrow, and can close."], "structure": {"cell": {"a": 8.208, "c": 19.684}, "sites": [["Ag", "9d", 0.5, 0, 0.5], ["Bi", "9e", 0.5, 0, 0], ["Sn", "3a", 0, 0, 0], ["Se", "6c", 0, 0, 0.2458], ["Se", "18h", 0.1549, 0.8451, 0.0832]], "relaxed_in": "r²SCAN+rVV10", "starting_structure": "a calculated one from the Alexandria database"}, "values": {"mean_charges_e": {"Ag": 0.41, "Bi": 1.1, "Sn": 1.35, "Se": -0.73}, "mean_basin_volumes_Å3": {"Ag": 19.3, "Bi": 23.9, "Sn": 17.2, "Se": 29.3}}, "ground_state": {"method": "r²SCAN+rVV10", "program": "our DFT code", "energy_above_hull_meV_per_atom": 5, "magnetic_order": "none"}, "run_times": {"this_property": ["Our DFT code, r²SCAN+rVV10 single point with Bader charges (15 atoms, 6×6×6 k-mesh): 22 s on 16 vCPUs (AMD EPYC)."]}}